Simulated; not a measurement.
{"formula": "Ti6VZn5", "space_group": "Cmmm", "property": "relaxed structure and formation energy", "method": {"name": "r²SCAN", "program": "dft", "known_error": "On magnetic metals in our tests, it missed measured formation enthalpies by 0.08 eV per atom and volumes by 2% on average. Its competing phases and elements may have used any of our builds. Put on one zero, their energies agreed within 0.13 meV per atom in nine of ten, but about one magnetic run in fifty ended in another state."}, "notes": ["A learned potential took the relaxation's first steps, and DFT finished it. No distortion of lower symmetry was looked for, except any that an order of spins or orbitals brings, so the crystal may be unstable against one.", "The hull is built from a list of measured and predicted phases of these elements, in the same method. Most of those were relaxed by a learned potential and then loosely by DFT, which in a few left the potential's cell as it was.", "In our tests the cohesive energies of 22 transition metals missed by 0.4 eV per atom on average, and a compound carries its elements' errors in proportion.", "The states at the Fermi level are averaged over about 0.1 eV.", "A label such as Ti1 counts that element's sites, in the structure's order.", "The formation energy is relative to ω-Ti (lower in r²SCAN than its usual form), bcc V and hcp Zn.", "Our list of phases has no other structure of this formula, so none was compared.", "r²SCAN can give a metal moments that are too large, or that the real one lacks, and can choose the wrong order."], "values": {"formation_energy_eV_per_atom": -0.203, "energy_above_hull_meV_per_atom": 19, "cohesive_energy_eV_per_atom": 3.55, "band_gap_eV": 0.0, "states_at_fermi_level_per_eV_per_atom": 0.49, "unenhanced_sommerfeld_coefficient_mJ_per_K2_per_mol_of_atoms": 1.16, "density_g_per_cm3": 5.96, "volume_Å3_per_atom": 15.44, "magnetic_order": "antiferromagnetic", "kind_of_order_is_decided_in_this_method": true, "net_moment_μB_per_formula_unit": 0.0, "dimensions_of_bonding": 3, "is_polar": false, "nearest_neighbours_Å": {"Ti–Zn": 2.65, "Ti–V": 2.7}, "neighbours": {"Ti1": "6 Zn (2 at 2.65 and 4 at 2.73 Å), 2 V at 2.70 Å and 6 Ti (1 at 3.06, 4 at 3.15 and 1 at 3.16 Å)", "Ti2": "1 V at 2.70 Å, 7 Zn (2 at 2.70, 4 at 2.74 and 1 at 2.75 Å) and 6 Ti (1 at 3.04, 4 at 3.15 and 1 at 3.18 Å)", "V": "8 Ti at 2.70 Å and 6 Zn at 3.11 Å", "Zn1": "8 Ti (4 at 2.73 and 4 at 2.74 Å), 2 V at 3.11 Å and 4 Zn at 3.15 Å", "Zn2": "8 Ti (2 at 2.65, 4 at 2.70 and 2 at 2.75 Å), 2 V at 3.11 Å and 2 Zn at 3.11 Å", "Zn3": "8 Ti (2 at 2.73 and 6 at 2.74 Å) and 6 Zn (2 at 3.11 and 4 at 3.15 Å)"}, "lowest_mixture_of_other_formulas": [{"formula": "TiZn", "space_group": "P4/mmm", "share_of_atoms": 0.75, "formation_energy_eV_per_atom": -0.263, "structure_is_by_analogy": true}, {"formula": "TiV2", "space_group": "I4/mmm", "share_of_atoms": 0.125, "formation_energy_eV_per_atom": -0.016, "structure_is_from": "Alexandria"}, {"formula": "Ti2Zn", "space_group": "I4/mmm", "share_of_atoms": 0.125, "formation_energy_eV_per_atom": -0.18, "structure_is_from": "the Materials Project"}], "energy_above_that_mixture_meV_per_atom": 19}, "structure": {"cell": {"a": 4.457, "b": 13.365, "c": 6.222}, "sites": [["Ti", "4k", 0, 0, 0.2461], ["Ti", "8n", 0, 0.3334, 0.2442], ["V", "2b", 0.5, 0, 0], ["Zn", "2c", 0.5, 0, 0.5], ["Zn", "4i", 0, 0.1621, 0], ["Zn", "4j", 0, 0.1668, 0.5]], "relaxed_in": "r²SCAN", "before_relaxation": {"source": "a calculated one from the Alexandria database", "space_group": "Cmmm", "cell": {"a": 4.467, "b": 13.331, "c": 6.261}, "sites": [["Ti", "4k", 0, 0, 0.2428], ["Ti", "8n", 0, 0.337, 0.2438], ["V", "2b", 0.5, 0, 0], ["Zn", "2c", 0.5, 0, 0.5], ["Zn", "4i", 0, 0.1652, 0], ["Zn", "4j", 0, 0.169, 0.5]]}}, "run_times": {"relaxation_and_ground_state": ["The learned potential PET-OMat, first guess at the structure, which DFT may not use (12 atoms): 14 s on 4 vCPUs (Intel Xeon).", "r²SCAN single point (12 atoms, 48 k-points, spin-polarised): 1.7 min on 4 vCPUs (Intel Xeon).", "r²SCAN relaxation, 2 runs (spin-polarised, 5 steps): 26 s (12 atoms, 192 k-points) and 27 s (24 atoms, 96 k-points) on 16 vCPUs (AMD EPYC).", "r²SCAN single point (12 atoms, 270 k-points, light settings): 14 s on 4 vCPUs (AMD EPYC).", "r²SCAN single point, 11 runs (spin-polarised): from 10 s (12 atoms, 300 k-points, light settings) to 39 s (24 atoms, 288 k-points) on 16 vCPUs (AMD EPYC), summing to 3.5 min.", "r²SCAN single point with band energies (24 atoms, 288 k-points, bands at 131 k-points, spin-polarised): 70 s on 16 vCPUs (AMD EPYC).", "Together these used 98 vCPU-minutes."]}}